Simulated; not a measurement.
{"formula": "S", "space_group": "R-3", "property": "relaxed structure and ground state", "method": {"name": "LDA", "program": "dft", "in_general": "The crystal is relaxed with density functional theory in a plane-wave PAW code, using LDA, the local density approximation, with spin. DFT starts from a learned potential's guess (PET-MAD or PET-OMat) where that lies near the starting structure, and from the starting structure too where the guess goes far. A few collinear magnetic orders are tried wherever a moment survives, and the relaxation keeps the starting symmetry unless such an order lowers it. All this is at 0 K, for perfectly ordered crystals, without zero-point energy, spin–orbit coupling, a Hubbard U or long-range dispersion forces."}, "values": {"volume_Å3_per_atom": 20.26, "density_g_per_cm3": 2.63, "formation_energy_eV_per_atom": 0.018, "band_gap_eV": 1.67, "least_direct_gap_eV": 1.78, "magnetic_order": "none"}, "structure": {"cell": {"a": 10.215, "c": 4.036}, "sites": [["S", "18f", 0.0437, 0.2005, 0.1119]], "relaxed_in": "LDA", "starting_structure": "a measured one from the Crystallography Open Database", "before_relaxation": {"space_group": "R-3", "cell": {"a": 10.818, "c": 4.28}, "sites": [["S", "18f", 0.0428, 0.1882, 0.1055]]}}, "measured": ["Measured at an unlisted temperature: a = 10.818 Å and c = 4.280 Å (Donohue et al., Journal of the American Chemical Society, 1961; COD 9012311). The relaxed volume is 15.9% smaller. In the measured cell, the relaxed fractional coordinates put every atom within 0.14 Å of its measured place."], "notes_on_the_results": {"notes": ["Relaxed S: space group R-3, 6 atoms in the primitive cell, 20.26 Å³ per atom, 2.63 g/cm³", "Neighbours: S has 2 S at 2.07 Å (102° apart).", "The strongest bonds, judged by their lengths, form separate S₆ groups, and the shortest contact between those is S–S at 3.12 Å.", "Formation energy: 0.018 eV per atom, from orthorhombic S₈ (space group Fddd).", "Magnetism: no moments survive from a start with parallel spins.", "Band gap (LDA): 1.67 eV, indirect, from the zone-boundary point k = (0, 1, 0.5) to a point near k = (0.48, −0.39, 0.15). The least direct gap is 1.78 eV, at a point near k = (0.19, 0.75, 0.46). Here k is in the reciprocal axes of the conventional cell."]}, "run_times": {"this_calculation": ["LDA single point (6 atoms, 56 k-points, spin-polarised): 4 s on 4 vCPUs (Intel Xeon).", "LDA relaxation, 3 runs (6 atoms): from 3 s (112 k-points, 3 steps) to 7 s (432 k-points, 5 steps) on 4 vCPUs (AMD EPYC), summing to 15 s.", "LDA single point with band energies, 5 runs (6 atoms, 112 k-points): from 3 s (bands at 34 k-points) to 6 s (bands at 87 k-points) on 4 vCPUs, summing to 20 s.", "Together these used 2.6 vCPU-minutes."]}}